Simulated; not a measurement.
{"formula": "Ca4Pd3Bi8", "space_group": "P-4m2", "property": "plasma frequency and Fermi velocity", "method": {"name": "r²SCAN+rVV10", "program": "The DFT code and BoltzTraP2 26.3.1", "known_error": "In our tests on 28 metals, its plasma frequencies missed the measured ones by 13% in the median and were mostly too high, most of all in the magnets Fe and FeSn, at 1.7 and 2.6 times the measured."}, "notes": ["BoltzTraP2 interpolated the bands from 900 irreducible k-points. The sums over the Fermi surface are at 300 K, without spin–orbit coupling. The plasma frequency is Drude's, unscreened. All electrons are taken to have one mean free path λ, which isn't calculated. Correlations that make electrons heavier are left out."], "structure": {"cell": {"a": 4.623, "c": 19.024}, "sites": [["Ca", "2g", 0, 0.5, 0.1176], ["Ca", "2g", 0, 0.5, 0.6119], ["Pd", "1a", 0, 0, 0], ["Pd", "1b", 0.5, 0.5, 0], ["Pd", "1c", 0.5, 0.5, 0.5], ["Bi", "2e", 0, 0, 0.2546], ["Bi", "2f", 0.5, 0.5, 0.251], ["Bi", "2g", 0, 0.5, 0.4258], ["Bi", "2g", 0, 0.5, 0.9185]], "relaxed_in": "r²SCAN+rVV10", "starting_structure": "a calculated one from the Alexandria database"}, "values": {"plasma_frequency_eV": 4.28, "rms_fermi_velocity_1e5_m_per_s": 6.14, "resistivity_times_mean_free_path_1e-16_ohm_m2": 19.1, "lowest_plasma_frequency_eV": 1.77, "highest_plasma_frequency_eV": 5.09, "resistivity_times_mean_free_path_along_best_axis_1e-16_ohm_m2": 14.0, "resistivity_times_mean_free_path_along_worst_axis_1e-16_ohm_m2": 67.2}, "ground_state": {"method": "r²SCAN+rVV10", "program": "dft", "energy_above_hull_meV_per_atom": 58, "magnetic_order": "none"}, "notes_on_the_results": {"notes": ["The plasma frequency is 5.09 eV in the ab plane and 1.77 along c, with a root mean square of 4.28. On their own k-mesh, these sums have 0.50 states per eV and atom at the Fermi level.", "The resistivity times λ is 14.0 × 10⁻¹⁶ Ω m² in the ab plane and 67.2 along c, with a harmonic mean of 19.1."]}, "run_times": {"this_property": ["r²SCAN+rVV10 single point with band energies, 9 runs (15 atoms, 128 k-points): from 27 s (bands at 30 k-points) to 3.1 min (bands at 900 k-points) on 16 vCPUs, summing to 14 min.", "BoltzTraP2, band interpolation and Boltzmann transport, 5 runs (15 atoms): from 5 s (10 bands, 156 irreducible k-points) to 12 s (10 bands, 900 irreducible k-points) on 4 vCPUs (Intel Xeon), summing to 38 s.", "Together these used 3.7 vCPU-hours."]}}